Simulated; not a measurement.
{"formula": "C8H8BiCl3N4", "space_group": "P-1", "property": "electric field gradients and quadrupole couplings", "method": {"name": "r²SCAN+rVV10", "program": "dft", "known_error": "In our tests on 74 crystals, 83 quadrupole couplings of various elements lay typically 10% from the measured ones, and within 25% four times in five, though small ones can be far off."}, "notes": ["The gradients are for atoms at rest. Vzz is the tensor's principal value of largest size. A coupling is the size of eQVzz/h, for the isotope's tabulated quadrupole moment Q (Stone, IAEA, INDC(NDS)-0833, 2021, and for Bi arXiv:2503.19488). A site's number counts its element's sites in the structure's order. The gradients are calculated with harder PAW data than usual, which can change the gradients at elements other than Bi by about a tenth.", "Spin–orbit coupling is left out, which can move the gradients at and beside Bi. In our tests it moved some heavy elements' by next to nothing, and Bi's in Bi₂Se₃ by over half.", "Our tests had no ²H, and no ¹⁴N in a molecule. Where water or a CH₃, NH₃ or NH₄ group turns, a measured coupling is an average, and can be far smaller."], "caution": "The crystal's structure or ground state is in some doubt; see the notes after the results.", "structure": {"cell": {"a": 7.705, "b": 9.667, "c": 9.765, "alpha": 107.05, "beta": 111.55, "gamma": 98.9}, "sites": [["Bi", "2i", 0.1938, 0.1811, 0.2328], ["C", "2i", 0.0732, 0.894, 0.541], ["C", "2i", 0.1375, 0.9649, 0.4563], ["C", "2i", 0.2895, 0.4898, 0.1456], ["C", "2i", 0.3234, 0.4332, 0.747], ["C", "2i", 0.3906, 0.6109, 0.1293], ["C", "2i", 0.4018, 0.093, 0.9529], ["C", "2i", 0.4223, 0.5558, 0.7305], ["C", "2i", 0.4955, 0.0202, 0.8695], ["N", "2i", 0.0641, 0.0706, 0.4152], ["N", "2i", 0.3839, 0.4058, 0.2143], ["N", "2i", 0.4073, 0.0728, 0.0836], ["N", "2i", 0.416, 0.3503, 0.8178], ["H", "2i", 0.1315, 0.8069, 0.5727], ["H", "2i", 0.1327, 0.4595, 0.1044], ["H", "2i", 0.166, 0.4039, 0.7024], ["H", "2i", 0.2498, 0.9359, 0.4221], ["H", "2i", 0.3116, 0.6776, 0.0721], ["H", "2i", 0.3236, 0.1685, 0.9136], ["H", "2i", 0.3454, 0.622, 0.6718], ["H", "2i", 0.4922, 0.0371, 0.7637], ["Cl", "2i", 0.0413, 0.8444, 0.0797], ["Cl", "2i", 0.0352, 0.3824, 0.3334], ["Cl", "2i", 0.4833, 0.767, 0.5205]], "relaxed_in": "r²SCAN+rVV10", "starting_structure": "a measured one from the Crystallography Open Database"}, "values": {"sites": {"Bi": {"Vzz_1e21_V_per_m2": 19.9, "asymmetry": 0.35, "Vzz_axis": "towards a neighbouring N", "isotope": "209Bi", "quadrupole_coupling_size_MHz": 203, "highest_NQR_line_MHz": 33.4}, "C1": {"Vzz_1e21_V_per_m2": 3.89, "asymmetry": 0.61}, "C2": {"Vzz_1e21_V_per_m2": 4.0, "asymmetry": 0.59}, "C3": {"Vzz_1e21_V_per_m2": 3.87, "asymmetry": 0.68}, "C4": {"Vzz_1e21_V_per_m2": 3.91, "asymmetry": 0.44}, "C5": {"Vzz_1e21_V_per_m2": 3.75, "asymmetry": 0.44}, "C6": {"Vzz_1e21_V_per_m2": 4.07, "asymmetry": 0.67}, "C7": {"Vzz_1e21_V_per_m2": 4.03, "asymmetry": 0.69}, "C8": {"Vzz_1e21_V_per_m2": 3.86, "asymmetry": 0.55}, "N1": {"Vzz_1e21_V_per_m2": -8.42, "asymmetry": 0.51, "isotope": "14N", "quadrupole_coupling_size_MHz": 4.16, "highest_NQR_line_MHz": 3.65}, "N2": {"Vzz_1e21_V_per_m2": -6.47, "asymmetry": 0.42, "isotope": "14N", "quadrupole_coupling_size_MHz": 3.2, "highest_NQR_line_MHz": 2.74}, "N3": {"Vzz_1e21_V_per_m2": -8.46, "asymmetry": 0.51, "isotope": "14N", "quadrupole_coupling_size_MHz": 4.18, "highest_NQR_line_MHz": 3.67}, "N4": {"Vzz_1e21_V_per_m2": -10.6, "asymmetry": 0.52, "isotope": "14N", "quadrupole_coupling_size_MHz": 5.24, "highest_NQR_line_MHz": 4.6}, "H1": {"Vzz_1e21_V_per_m2": 2.66, "asymmetry": 0.05, "isotope": "2H", "quadrupole_coupling_size_MHz": 0.184, "highest_NQR_line_MHz": 0.14}, "H2": {"Vzz_1e21_V_per_m2": 2.73, "asymmetry": 0.09, "isotope": "2H", "quadrupole_coupling_size_MHz": 0.189, "highest_NQR_line_MHz": 0.146}, "H3": {"Vzz_1e21_V_per_m2": 2.71, "asymmetry": 0.06, "isotope": "2H", "quadrupole_coupling_size_MHz": 0.188, "highest_NQR_line_MHz": 0.144}, "H4": {"Vzz_1e21_V_per_m2": 2.69, "asymmetry": 0.08, "isotope": "2H", "quadrupole_coupling_size_MHz": 0.186, "highest_NQR_line_MHz": 0.143}, "H5": {"Vzz_1e21_V_per_m2": 2.65, "asymmetry": 0.09, "isotope": "2H", "quadrupole_coupling_size_MHz": 0.183, "highest_NQR_line_MHz": 0.141}, "H6": {"Vzz_1e21_V_per_m2": 2.58, "asymmetry": 0.08, "isotope": "2H", "quadrupole_coupling_size_MHz": 0.179, "highest_NQR_line_MHz": 0.137}, "H7": {"Vzz_1e21_V_per_m2": 2.69, "asymmetry": 0.07, "isotope": "2H", "quadrupole_coupling_size_MHz": 0.186, "highest_NQR_line_MHz": 0.143}, "H8": {"Vzz_1e21_V_per_m2": 2.69, "asymmetry": 0.07, "isotope": "2H", "quadrupole_coupling_size_MHz": 0.186, "highest_NQR_line_MHz": 0.142}, "Cl1": {"Vzz_1e21_V_per_m2": -6.09, "asymmetry": 0.59, "isotope": "35Cl", "quadrupole_coupling_size_MHz": 12.0, "highest_NQR_line_MHz": 6.35}, "Cl2": {"Vzz_1e21_V_per_m2": 11.8, "asymmetry": 0.12, "isotope": "35Cl", "quadrupole_coupling_size_MHz": 23.2, "highest_NQR_line_MHz": 11.6}, "Cl3": {"Vzz_1e21_V_per_m2": 12.3, "asymmetry": 0.14, "isotope": "35Cl", "quadrupole_coupling_size_MHz": 24.3, "highest_NQR_line_MHz": 12.2}}}, "ground_state": {"method": "r²SCAN+rVV10", "program": "dft", "energy_above_hull_meV_per_atom": 244, "magnetic_order": "none"}, "notes_on_the_results": {"notes": ["By Löwdin's projections, Bi's p orbital along the axis of Vzz holds 0.57 electrons, and the two across it 0.61 each on average. These counts move charge from anions to cations, so they compare only between sites with like neighbours, and to about 0.03 electron. In our tests an imbalance of under 0.2 electron followed the gradient poorly.", "The remaining notes are on the crystal's structure and ground state.", "Spin–orbit coupling narrows the gap in r²SCAN+rVV10 little, if at all. In our tests on such compounds of Pb, Bi or Po, that gap was typically 20 to 30% narrower than HSE06's, which may itself be too wide."]}, "run_times": {"this_property": ["r²SCAN+rVV10 single point with electric field gradients (48 atoms, 80 k-points, 800 eV cutoff): 54 s on 16 vCPUs (AMD EPYC).", "r²SCAN+rVV10 single point (48 atoms, 80 k-points): 43 s on 16 vCPUs (AMD EPYC).", "Together these used 26 vCPU-minutes."]}}